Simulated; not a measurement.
{"formula": "Zr6RuIr5", "space_group": "P2/m", "property": "Bader charges", "method": {"name": "r²SCAN, with Bader's analysis of the density", "program": "our DFT code", "known_error": "In our tests on over 100 crystals, our DFT code's and VASP's mean charges of an element differed by 0.01 e in the median, and by about 0.3 e at most, in perchlorates, where our DFT code's match a calculation with all the electrons."}, "notes": ["Sites are numbered by element in the order of the structure's list, and are given only where an element's atoms differ by 0.05 e or more.", "A Bader charge is not an oxidation state: in a salt it's usually smaller, and in an alloy it also counts how the atoms share the space.", "Our own script averages the atoms' charges, and gives any maximum of the density on a bond between two like atoms of a non-metal or metalloid to those atoms.", "Electrons between the atoms, as in an electride, count as an atom's unless the density has a maximum there.", "The values leave out spin–orbit coupling."], "structure": {"cell": {"a": 4.775, "b": 6.259, "c": 7.389, "beta": 105.58}, "sites": [["Zr", "2i", 0, 0.2501, 0], ["Zr", "4o", 0.3592, 0.2499, 0.6613], ["Ru", "1d", 0.5, 0, 0], ["Ir", "1e", 0.5, 0.5, 0], ["Ir", "2m", 0.1147, 0, 0.3163], ["Ir", "2n", 0.1113, 0.5, 0.3174]], "relaxed_in": "r²SCAN", "starting_structure": "a calculated one from the Alexandria database"}, "values": {"mean_charges_e": {"Zr": 1.67, "Ru": -1.21, "Ir": -1.77}, "charges_of_unlike_sites_e": {"Zr1": 1.71, "Zr2": 1.66, "Ir1": -1.78, "Ir2": -1.82, "Ir3": -1.71}, "mean_basin_volumes_Å3": {"Zr": 12.7, "Ru": 20.6, "Ir": 23.2}}, "ground_state": {"method": "r²SCAN", "program": "our DFT code", "energy_above_hull_meV_per_atom": 79, "magnetic_order": "none"}, "run_times": {"this_property": ["Our DFT code, r²SCAN single point with Bader charges (12 atoms, 420 k-points): 29 s on 16 vCPUs (Intel Xeon)."]}}